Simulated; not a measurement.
{"formula": "Sc4Ni2PtCu", "space_group": "R-3m", "property": "relaxed structure and formation energy", "method": {"name": "r²SCAN", "program": "dft", "known_error": "On alloys and other crystals with few anions or none in our tests, it missed measured formation enthalpies by 0.05 eV per atom and volumes by 1.5% on average. Its competing phases and elements may have used any of our builds. Put on one zero, their energies agreed within 0.13 meV per atom in nine of ten, but about one magnetic run in fifty ended in another state."}, "notes": ["A learned potential took the relaxation's first steps, and DFT finished it. No distortion of lower symmetry was looked for, except any that an order of spins or orbitals brings, so the crystal may be unstable against one.", "The values with spin–orbit coupling rest on a further run, with no atom moved. All the others leave it out.", "The hull is built from a list of measured and predicted phases of these elements, in the same method. Most of those were relaxed by a learned potential and then loosely by DFT, which in a few left the potential's cell as it was.", "In our tests the cohesive energies of 22 transition metals missed by 0.4 eV per atom on average, and a compound carries its elements' errors in proportion.", "The states at the Fermi level are averaged over about 0.1 eV.", "A label such as Sc1 counts that element's sites, in the structure's order.", "The formation energy is relative to hcp Sc (ferromagnetic in r²SCAN, unlike the real metal; the moments lower that metal by about 40 meV per Sc atom), ferromagnetic fcc Ni, fcc Pt and fcc Cu.", "Our list of phases has no other structure of this formula, so none was compared.", "This is the lowest state found from ten collinear starts."], "values": {"formation_energy_eV_per_atom": -0.644, "energy_above_hull_meV_per_atom": 9, "cohesive_energy_eV_per_atom": 5.02, "band_gap_eV": 0.0, "states_at_fermi_level_per_eV_per_atom": 0.55, "unenhanced_sommerfeld_coefficient_mJ_per_K2_per_mol_of_atoms": 1.31, "density_g_per_cm3": 7.01, "volume_Å3_per_atom": 16.46, "magnetic_order": "none", "formation_energy_with_spin_orbit_eV_per_atom": -0.641, "band_gap_with_spin_orbit_eV": 0.0, "states_at_fermi_level_with_spin_orbit_per_eV_per_atom": 0.55, "dimensions_of_bonding": 3, "is_polar": false, "nearest_neighbours_Å": {"Sc–Cu": 2.75, "Sc–Ni": 2.76, "Sc–Pt": 2.78}, "neighbours": {"Sc1": "3 Cu at 2.77 Å, 4 Ni (1 at 2.78 and 3 at 2.79 Å), 1 Pt at 2.80 Å and 6 Sc (3 at 3.18 and 3 at 3.20 Å)", "Sc2": "1 Cu at 2.75 Å, 4 Ni (3 at 2.76 and 1 at 2.78 Å), 3 Pt at 2.78 Å and 6 Sc (3 at 3.20 and 3 at 3.24 Å)", "Ni": "8 Sc (3 at 2.76, 2 at 2.78 and 3 at 2.79 Å), 3 Pt at 3.19 Å and 3 Cu at 3.22 Å", "Pt": "8 Sc (6 at 2.78 and 2 at 2.80 Å) and 6 Ni at 3.19 Å", "Cu": "8 Sc (2 at 2.75 and 6 at 2.77 Å) and 6 Ni at 3.22 Å"}, "lowest_mixture_of_other_formulas": [{"formula": "ScNi", "space_group": "Pm-3m", "share_of_atoms": 0.5, "formation_energy_eV_per_atom": -0.466, "structure_is_from": "the Materials Project"}, {"formula": "Sc2PtCu", "space_group": "Fm-3m", "share_of_atoms": 0.5, "formation_energy_eV_per_atom": -0.84, "structure_is_from": "the Materials Project"}], "energy_above_that_mixture_meV_per_atom": 9}, "structure": {"cell": {"a": 4.528, "c": 22.25}, "sites": [["Sc", "6c", 0, 0, 0.126], ["Sc", "6c", 0, 0, 0.3762], ["Ni", "6c", 0, 0, 0.2511], ["Pt", "3a", 0, 0, 0], ["Cu", "3b", 0, 0, 0.5]], "relaxed_in": "r²SCAN", "before_relaxation": {"source": "a calculated one from the Alexandria database", "space_group": "R-3m", "cell": {"a": 4.561, "c": 22.389}, "sites": [["Sc", "6c", 0, 0, 0.1257], ["Sc", "6c", 0, 0, 0.3759], ["Ni", "6c", 0, 0, 0.2506], ["Pt", "3a", 0, 0, 0], ["Cu", "3b", 0, 0, 0.5]]}}, "run_times": {"relaxation_and_ground_state": ["The learned potential PET-OMat, first guess at the structure, which DFT may not use (8 atoms): 8 s on 4 vCPUs (AMD EPYC).", "r²SCAN single point, 9 runs: from 11 s (8 atoms, 64 k-points, spin-polarised) to 41 s (16 atoms, 128 k-points, spin-polarised, light settings) on 4 vCPUs, summing to 3.5 min.", "r²SCAN single point, 6 runs (spin-polarised): from 15 s (16 atoms, 128 k-points, light settings) to 65 s (8 atoms, 864 k-points) on 16 vCPUs (AMD EPYC), summing to 3.0 min.", "r²SCAN relaxation, 2 runs (8 atoms, 256 k-points, spin-polarised, 4 steps): 11 to 13 s each on 16 vCPUs (AMD EPYC).", "r²SCAN single point with band energies (8 atoms, 392 k-points, bands at 180 k-points): 9 s on 16 vCPUs (AMD EPYC).", "r²SCAN single point with density of states (8 atoms, 196 k-points, 1,568-point k-mesh for the density of states): 9 s on 4 vCPUs (AMD EPYC).", "r²SCAN+SOC single point with density of states (8 atoms, 196 k-points, 1,568-point k-mesh for the density of states): 17 s on 16 vCPUs (AMD EPYC).", "Together these used 77 vCPU-minutes."]}}